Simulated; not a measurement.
{"formula": "Ba3SrIr2O9", "space_group": "P-3m1", "property": "magnetic ground state among collinear orders", "method": {"name": "r²SCAN", "program": "dft", "known_error": "On oxides and halides that come out as metals without a U in our tests, it told rightly whether a magnet has a net moment or is an antiferromagnet in 25 of 44, and gave moments to 32 of 38 that have no magnetic order. Its competing phases and elements may have used any of our builds. Put on one zero, their energies agreed within 0.13 meV per atom in nine of ten, but about one magnetic run in fifty ended in another state."}, "notes": ["The moments are spins alone, and a site's is that within a sphere whose radius is about 0.4 of its atom's shortest bond. That holds only a third to three quarters of a 4d or 5d ion's spin.", "A label such as O1 counts that element's sites, in the structure's order.", "The values with spin–orbit coupling rest on a further run, with no atom moved and the spins started along c. All the others leave it out.", "Without a U, r²SCAN can turn an insulating oxide or halide with moments into a metal.", "The magnetic orders were compared without spin–orbit coupling, which is strong on Ir, and can change which is lowest.", "r²SCAN can give a metal moments that are too large, or that the real one lacks, and can choose the wrong order."], "caution": "Some of these results are doubtful; see the notes after them.", "structure": {"cell": {"a": 5.889, "c": 7.355}, "sites": [["Ba", "1a", 0, 0, 0], ["Ba", "2d", "1/3", "2/3", 0.3233], ["Sr", "1b", 0, 0, 0.5], ["Ir", "2d", "1/3", "2/3", 0.8472], ["O", "3e", 0.5, 0, 0], ["O", "6i", 0.1813, 0.8187, 0.6962]], "relaxed_in": "r²SCAN", "starting_structure": "a calculated one from the Alexandria database"}, "values": {"magnetic_order": "ferromagnetic", "kind_of_order_is_decided_in_this_method": false, "net_moment_μB_per_formula_unit": 4.0, "magnetisation_T": 0.21, "site_moments_μB": {"Ir": 0.82, "O1": 0.23, "O2": 0.12}, "spin_polarisation_at_fermi_level_percent": -100, "whole_band_gap_of_the_insulating_spin_eV": 2.4, "with_spin_orbit": {"sizes_of_spin_moments_μB": {"Ir": 0.74, "O": 0.14}, "net_spin_moment_μB_per_formula_unit": 3.64}, "without_it_on_the_same_k_points": {"sizes_of_spin_moments_μB": {"Ir": 0.82, "O": {"from": 0.12, "to": 0.23}}, "net_spin_moment_μB_per_formula_unit": 4.0}, "list_of_orders": [{"order": "parallel spins", "energy_meV_per_magnetic_atom": 0}, {"order": "spins opposed in none of the Ir–Ir pairs at 4.08 Å and all at 6.14 Å", "energy_meV_per_magnetic_atom": 0.9}, {"order": "spins opposed in 1/6 of the Ir–Ir pairs at 4.08 Å and 1/3 at 6.14 Å", "energy_meV_per_magnetic_atom": 27}, {"order": "spins opposed in 1/3 of the Ir–Ir pairs at 4.08 Å and 1/3 at 6.14 Å", "energy_meV_per_magnetic_atom": 72}, {"order": "spins opposed in all of the Ir–Ir pairs at 4.08 Å and none at 6.14 Å (0.6 μB on Ir)", "energy_meV_per_magnetic_atom": 166}]}, "ground_state": {"method": "r²SCAN", "program": "dft", "energy_above_hull_meV_per_atom": 9}, "notes_on_the_results": {"notes": ["By their coarse meshes of k-points, the list's energies can be several meV off.", "The polarisation is averaged over about 0.1 eV, and is negative since it favours the minority spin.", "The magnetic order is undecided, since the lowest states are too close to rank with confidence. One of them has opposed spins and no net moment, and the values are for another. The pairs that O bridges at over 140° are Ir–O–Ir at 4.08 Å (180°).", "This is the lowest state found from ten collinear starts. The list's distances and energies, per Ir, are from rougher runs with fewer k-points, on the structure relaxed from parallel spins. With the full k-points, and relaxed only where that promised a gain, the best other state lies 0.2 meV per Ir higher. The list leaves out further states, from +75 up.", "The Ir ions lie on a symmetry axis and, by a rough count from the net moment, may have their d level partly filled, and no run started from a Jahn–Teller distortion that alternates from ion to ion. So r²SCAN could have missed a gap that needs such a distortion, or an order of the orbitals or charges.", "It is a half-metal, with its gap in the majority spin.", "Spin–orbit coupling takes the ground state's density of states at the Fermi level from 0.16 to 0.20 per eV per atom.", "By the formula's charges, its Ir has four 5d electrons, and in an octahedron spin–orbit coupling usually leaves such an ion with no moment (J = 0). So the real crystal may well have no moments on Ir, and no order of them. In our tests K₂OsBr₆ and Ba₂YIrO₆ kept their moments even with the coupling, though both are really non-magnetic (Warzanowski et al., doi:10.1103/PhysRevB.108.125120, 2023; and Hammerath et al., arXiv:1707.06027, 2017)."]}}